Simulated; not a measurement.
{"formula": "Mo2TeSeS2", "space_group": "P3m1", "property": "orbital make-up of the electronic states", "method": {"name": "r²SCAN+rVV10, with Löwdin's projections of the states", "program": "our DFT code", "known_error": "In our tests on 61 crystals, our DFT code and VASP agreed within 0.05 eV on a centre and 1 point on a share nine times in ten, but another choice of orbitals often changes a share by 10 to 60% of itself, and typically moves a centre by 0.1 eV, or by 0.3 for an early metal's d and 0.7 for a metal's p."}, "notes": ["Our DFT code projects the states on free atoms' orbitals, made orthogonal by Löwdin's method, and our own script averages over energy, so counts and shares are approximate.", "A shell's centre is the mean energy of the middle 80% of its filled states, over all its element's atoms, and its marks are the means around their 10% and 90% points. Its count includes its share of the bonds, so a formally empty shell has one too.", "Energies are from the Fermi level, and states are counted down to −17 eV. A shell may have gaps between its marks, so its centre is a mean and needn't be a level. Weight in a distant band can pull a mark far out, and the centre too.", "Densities of states are of both spins, and are converged to about 5%, except beside narrow peaks and in dips. Those at the Fermi level are averaged over about 0.1 eV, so beside a steep edge they take in its tail.", "The rest of the states lies in shells that aren't named, such as most elements' outer s, or in no orbital, as between the atoms. Most metals' empty p shells aren't projected on, so their neighbours' counts and shares take in part of that weight.", "These states are calculated without spin–orbit coupling, which would split Se 4p and Te 5p."], "caution": "The crystal's structure or ground state is in some doubt; see the notes after the results.", "values": {"filled_shells": {"Mo 4d": {"electrons_per_atom": 5.2, "centre_eV": -3.58, "lower_mark_eV": null, "upper_mark_eV": -1.2}, "Te 5s": {"electrons_per_atom": 1.8, "centre_eV": -11.62, "lower_mark_eV": -13.4, "upper_mark_eV": -6.0}, "Te 5p": {"electrons_per_atom": 4.0, "centre_eV": -3.59, "lower_mark_eV": -6.5, "upper_mark_eV": -0.9}, "Se 4p": {"electrons_per_atom": 4.2, "centre_eV": -3.97, "lower_mark_eV": -6.2, "upper_mark_eV": -1.8}, "S 3p": {"electrons_per_atom": 4.3, "centre_eV": -4.47, "lower_mark_eV": -6.6, "upper_mark_eV": -2.4}}, "states_at_the_fermi_level_per_eV_per_atom": 0.068, "mean_states_per_eV_per_atom_in_ranges_from_the_fermi_level": {"−1.5 to 0 eV": 0.27, "−0.3 to 0 eV": 0.077, "0 to 0.3 eV": 0.061, "0 to 1.5 eV": 0.63}, "shares_at_the_fermi_level_percent": {"Te 5p": 46, "Mo 4d": 44, "S 3p": 5, "the rest": 5}, "states_at_the_fermi_level_per_eV_per_atom_of_its_element": {"Mo 4d": 0.091, "Te 5s": 0.0, "Te 5p": 0.19, "Se 4p": 0.0, "S 3p": 0.01}}, "structure": {"cell": {"a": 3.289, "c": 26.134}, "sites": [["Mo", "1a", 0, 0, 0], ["Mo", "1a", 0, 0, 0.4768], ["Mo", "1b", "1/3", "2/3", 0.2343], ["Mo", "1b", "1/3", "2/3", 0.743], ["Te", "1a", 0, 0, 0.6704], ["Te", "1a", 0, 0, 0.8157], ["Se", "1b", "1/3", "2/3", 0.4132], ["Se", "1b", "1/3", "2/3", 0.5404], ["S", "1a", 0, 0, 0.1762], ["S", "1a", 0, 0, 0.2925], ["S", "1b", "1/3", "2/3", 0.0581], ["S", "1b", "1/3", "2/3", 0.9418]], "relaxed_in": "r²SCAN+rVV10", "starting_structure": "a calculated one from the Alexandria database"}, "ground_state": {"method": "r²SCAN+rVV10", "program": "our DFT code", "energy_above_hull_meV_per_atom": 56, "magnetic_order": "none"}, "notes_on_the_results": {"notes": ["Part of Mo 4d lies far down, among the s bands, which pull its lower mark down to −8.3 eV, so that isn't given as a value.", "Within 1.5 eV of the Fermi level the density of states, per eV and atom and averaged over about 0.1 eV, is highest (1.23) at +1.20 eV. Within 1.5 eV of the Fermi level it is lowest (0.049) at +0.05 eV.", "The remaining notes are on the crystal's structure and ground state.", "The ground state's bands, in r²SCAN+rVV10, touch or overlap only slightly, and that functional can close a real gap."]}, "run_times": {"this_property": ["Our DFT code, r²SCAN+rVV10 single point with density of states (12 atoms, 432 k-points, 1,587-point k-mesh for the density of states): 47 s on 16 vCPUs (AMD EPYC)."]}}